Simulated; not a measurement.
{"formula": "Ba2Rh2Sn2N", "space_group": "C2/m", "property": "optical response and colour of a metal", "method": {"name": "r²SCAN", "program": "dft", "known_error": "In our tests on 21 metals, its reflectance near 633 nm missed the measured one by 4 percentage points in the median, but by 19 to 28 in copper, TiN and AuAl₂, and in an earlier test by 38 in VN."}, "notes": ["The spectrum is that of independent particles, without local fields or spin–orbit coupling. The free electrons' damping isn't calculated, but taken as 0.1 eV. The transitions between bands are smeared by 0.1 eV, and their lifetimes, which would smooth peaks and dips, are left out.", "A reflectance is a flat surface's at normal incidence, and the colour is that of its mirror reflection in daylight. They and ε are means over polarisations. The film is free-standing and has that mean ε, and the sunlight is AM1.5G. The sphere is far smaller than the wavelength, and a value for a range is a mean over photon energy.", "The lowest plasmon is taken as the first energy at which ε₁ rises through zero with an ε₂ under 2, or under 5 if that zero is sharp. The strongest peak of energy loss can lie far higher. Over 8 eV ε₁ often grazes zero, so the plasmon can be many eV wide, and another zero could have counted. Its energy hasn't been tested against measurement."], "structure": {"cell": {"a": 12.393, "b": 4.408, "c": 7.95, "beta": 124.25}, "sites": [["Ba", "4i", 0.4405, 0, 0.1866], ["Rh", "4i", 0.1699, 0, 0.2314], ["Sn", "4i", 0.1954, 0, 0.593], ["N", "2a", 0, 0, 0]], "relaxed_in": "r²SCAN", "starting_structure": "a calculated one from the Alexandria database"}, "values": {"unscreened_plasma_energy_of_free_electrons_eV": 3.8, "least_unscreened_plasma_energy_over_polarisations_eV": 2.25, "polarisation_of_plasmon_and_onset": "in the direction in which the crystal conducts best", "lowest_plasmon_eV": 11.19, "interband_onset_eV": null, "reflectance_percent": {"450 nm": 39, "550 nm": 42, "633 nm": 46, "650 nm": 46}, "permittivity_at_633_nm": {"ε1": -0.02, "ε2": 12}, "interband_ε2": {"0.5 eV": 30, "0.75 eV": 19, "1 eV": 14, "1.25 eV": 16, "1.5 eV": 14, "2 eV": 11, "3 eV": 8.9, "5 eV": 4.5}, "plasmonic_quality_−ε1/ε2_at_633_nm": 0.0, "colour_CIELAB": {"L*": 71, "a*": 3, "b*": 4, "C*": 5}, "sunlight_absorbed_by_an_opaque_piece_percent": 51, "daylight_through_a_10_nm_film_percent": 42, "width_of_hyperbolic_range_eV": 0.0, "absorption_of_a_small_sphere_in_water_um2_per_um3": {"400 to 700 nm": 21, "700 to 1350 nm": 7.9}, "mean_interband_ε2_from_800_to_2500_nm": 18}, "ground_state": {"method": "r²SCAN", "program": "dft", "energy_above_hull_meV_per_atom": 27, "magnetic_order": "none"}, "notes_on_the_results": {"notes": ["The free electrons' plasma energy is 3.80 eV (4.4 along b, 4.3 at 57° from a and 2.3 at 22° from c). The plasmon is given for light polarised in the direction in which the crystal conducts best. That polarisation's ε₁ first rises through zero at 2.21 eV, but with an ε₂ of 8.2 that is too damped to count as a plasmon. The lowest zero that is sharp, or has little loss, is the plasmon at 11.19 eV.", "For light polarised in the direction in which the crystal conducts best, the ε₂ of the transitions between bands is already over 1 at 0.3 eV, the lowest energy that is looked at, so no onset is given. A clear window, in which it stays under 1 just above the plasmon, is looked for only where the plasmon lies under 5 eV.", "At 633 nm, by axis, ε is −6.1 + 14i at 58° from c, −0.38 + 9.6i along b and 6.4 + 11i at 24° from a. Depending on the polarisation, the reflectance runs from 38 to 58%, a contrast of 21 points by the unrounded values.", "The absorption of a small sphere of it in water has no strong, clear peak between 0.5 and 5 eV, but rises to 64 μm² per μm³ by 5 eV. The sphere's plasmon needs ε₁ near −3.5 and a small ε₂.", "From 0.59 eV to 4.96 eV, ε₁ is negative for one polarisation and positive for another, and that is the widest of several such stretches. But to count as hyperbolic it has to be larger in size than ε₂ in both, and no such range is 0.05 eV wide. Within that stretch it comes nearest at 1.08 eV, where ε is −10 + 13i along b and 7.0 + 9.2i at 12° from c."]}, "run_times": {"this_property": ["r²SCAN single point with independent-particle optics (7 atoms, 360 k-points, 115 bands, k·p interpolation between the k-points): 92 s on 4 vCPUs (AMD EPYC)."]}}